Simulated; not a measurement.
{"formula": "Sc2TiO5", "space_group": "Cmc2_1", "property": "effective masses", "method": {"name": "r²SCAN without spin–orbit coupling or phonons, as the bare bands' conductivity masses, averaged over each edge's carriers at 300 K", "program": "The DFT code and BoltzTraP2 26.3.1", "known_error": "We have no test on bands as narrow as its electrons', whose masses depend strongly on the functional, and whose real carriers often hop as small polarons, while in our tests the holes' masses of nine semiconductors were 13% off HSE06's."}, "notes": ["A carrier's mass is the harmonic mean over directions.", "The distance to the next band is the least at one k-point, among the states within 0.1 eV of the edge.", "Values are capped at 50 mₑ. A heavier mass is only rough, and the interpolation's noise can make it far too light.", "Coordinates of k are in the reciprocal axes of the conventional cell.", "The remaining notes are on the crystal's structure and ground state.", "In a wide-gap oxide of Ti, V, Nb, Ta, Mo or W, the gap in r²SCAN is typically 0 to 15% below the measured edge of absorption, by our tests."], "structure": {"cell": {"a": 3.844, "b": 10.14, "c": 10.242}, "sites": [["Sc", "4a", 0, 0.1372, 0], ["Sc", "4a", 0, 0.1943, 0.3129], ["Ti", "4a", 0, 0.1331, 0.6226], ["O", "4a", 0, 0.0371, 0.1824], ["O", "4a", 0, 0.0539, 0.455], ["O", "4a", 0, 0.2289, 0.8049], ["O", "4a", 0, 0.3008, 0.4957], ["O", "4a", 0, 0.3148, 0.1332]], "relaxed_in": "r²SCAN", "starting_structure": "a calculated one from the Materials Project"}, "values": {"electron_mass_mₑ": 3.3, "electron_masses_by_direction_mₑ": {"along a": 1.3, "along c": 10, "along b": "over 50"}, "electron_density_of_states_mass_mₑ": 7.4, "effective_density_of_conduction_states_at_300_K_per_cm3": 5.1e+20, "conduction_bottom_at": "near k = (0, 0.67, 0)", "distance_to_the_next_conduction_band_eV": 0.0, "hole_mass_mₑ": 1.8, "hole_masses_by_direction_mₑ": {"along c": 0.76, "along b": 4.8, "along a": 5.4}, "hole_density_of_states_mass_mₑ": 2.7, "effective_density_of_valence_states_at_300_K_per_cm3": 1.1e+20, "valence_top_at": "Γ", "distance_to_the_next_valence_band_eV": 0.1}, "ground_state": {"method": "r²SCAN", "program": "dft", "energy_above_hull_meV_per_atom": 0, "magnetic_order": "none"}, "notes_on_the_results": {"notes": ["Electrons, whose edge lies at a point near k = (0, 0.67, 0): 1.27 mₑ along a, 10.4 along c and 54 along b, with a harmonic mean of 3.32. Their density-of-states mass, with all bands and valleys, is 7.41 mₑ. At the edge's own wavevector, the next band lies 0.11 eV higher. Among the states within 0.1 eV of the edge, that vertical distance falls to zero."]}, "run_times": {"this_property": ["r²SCAN single point with band energies, 5 runs (16 atoms, 48 k-points): from 8 s (bands at 66 k-points) to 35 s (bands at 284 k-points) on 16 vCPUs, summing to 2.0 min.", "BoltzTraP2, band interpolation and Boltzmann transport (16 atoms, 9 bands, 566 irreducible k-points): 8 s on 4 vCPUs (AMD EPYC).", "Together these used 33 vCPU-minutes."]}}